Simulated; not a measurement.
{"formula": "Hf4MnPd", "space_group": "P4/mmm", "property": "magnetic ordering temperature, exchange couplings and magnons", "method": {"name": "r²SCAN linear response, with a classical Monte Carlo", "program": "The DFT code and UppASD 6.0.2"}, "notes": ["The spins are turned slightly, with all the electrons free to relax, and the energy is mapped on E = −Σ J e·e over pairs of unit vectors, so a positive J favours parallel spins.", "The Curie–Weiss temperature is much rougher than an ordering temperature, and can have the wrong sign where couplings compete.", "A coupling's neighbours are the number of such pairs that an atom of its first site has, on average.", "An element's sites are numbered as they come in the structure.", "The values leave out spin–orbit coupling.", "The remaining notes are on the crystal's structure and ground state.", "r²SCAN can give a metal moments that are too large, or that the real one lacks, and can choose the wrong order."], "caution": "Some of these results are doubtful; see the notes after them.", "structure": {"cell": {"a": 3.211, "c": 11.39}, "sites": [["Hf", "2g", 0, 0, 0.3458], ["Hf", "2h", 0.5, 0.5, 0.1645], ["Mn", "1a", 0, 0, 0], ["Pd", "1d", 0.5, 0.5, 0.5]], "relaxed_in": "r²SCAN", "starting_structure": "a calculated one from the Alexandria database"}, "values": {"curie_temperature_K": 447, "mean_field_temperature_K": 568, "curie_weiss_temperature_K": 568, "model_keeps_the_order": true, "magnon_bandwidth_meV": 120, "mean_spins_with_what_they_induce_μB": {"Mn": 3.72}, "chief_couplings": [{"pair": "Mn–Mn", "distance_Å": 3.21, "neighbours": 4, "J_meV": 18.3}, {"pair": "Mn–Mn", "distance_Å": 4.54, "neighbours": 4, "J_meV": 2.1}, {"pair": "Mn–Mn", "distance_Å": 6.42, "neighbours": 4, "J_meV": 12.7}, {"pair": "Mn–Mn", "distance_Å": 9.08, "neighbours": 4, "J_meV": 1.4}, {"pair": "Mn–Mn", "distance_Å": 11.39, "neighbours": 2, "J_meV": 3.0}]}, "ground_state": {"method": "r²SCAN", "program": "dft", "energy_above_hull_meV_per_atom": 58, "magnetic_order": "ferromagnetic"}, "notes_on_the_results": {"notes": ["In this calculation it is a metal. The moment on Hf1 (0.12 μB) counts as induced, and not as a spin. Induced moments are by Hirshfeld's partitioning.", "All of one atom's couplings add up to: Mn +147 meV. The model fades them out between 12 and 24 Å, and each sum is of the faded ones, though the chief couplings are given whole.", "In the model this order is stable against every small turn, so no spiral, canting or other order lies lower.", "The magnons are from linear spin-wave theory without anisotropy, and the stiffness D of ħω = Dq² is 422 meV Å², the geometric mean of three principal values that run from 260 to 540. That is an exchange stiffness A of 5.4 pJ/m. But the long waves depend too much on distant couplings for that to be given as a value. The higher magnons would be broadened by the electrons' spin flips.", "The response is on a k-mesh of 1,125 points, with a smearing of 0.1 eV.", "A metal's distant couplings converge slowly. In our test on 142 metals of up to 16 atoms, by the force theorem, a k-mesh 1.5 times as fine, with the couplings faded out by 36 Å, changed the mean-field temperature by a median 1%. It changed those stiffnesses and magnon speeds that we would give as values by a median 3%, and one in ten by over 14%, and it reversed the order's stability against small turns in 9 of the metals."]}, "run_times": {"this_property": ["r²SCAN single point (6 atoms, 144 k-points, spin-polarised, light settings): 14 s on 4 vCPUs (Intel Xeon).", "r²SCAN single point with exchange couplings (6 atoms, 1,125 k-points, spin-polarised): 4.2 min on 8 vCPUs (Intel Xeon).", "UppASD, classical Heisenberg Monte Carlo temperature scan with the model's ground state and spin waves (1 spin and 246 couplings per cell, supercells of some thousands of spins): 4.4 min on 2 vCPUs (Intel Xeon).", "Together these used 43 vCPU-minutes."]}}